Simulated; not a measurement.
{"formula": "KLaS2", "space_group": "R-3m", "property": "point defect", "of": {"defect": "Mg on La's site"}, "method": {"name": "r²SCAN+rVV10 supercell at one k-point, searched from several starting structures in PBEsol, corrected for its size, and set against HSE06's band edges", "program": "VASP 6.6.1, with our DFT code for the band edges and the permittivity, and pydefect 0.10.1 for the correction", "known_error": "Twenty-four acceptors' levels were 0.26 eV from measured ones on average, and mostly too deep, and localised holes were up to 0.8 eV too deep; formation energies were 0.5 eV off for Schottky and Frenkel pairs, nearly all in halides, and a like calculation of neutral oxygen vacancies was 0.8 eV off."}, "notes": ["Charges from +3 to −1 were calculated, in a supercell of 48 atoms whose images lie 11.5 Å apart. There, at one mean-value k-point, away from Γ, VASP relaxed 18 defect structures with PBEsol, and then, with r²SCAN+rVV10, the best at each charge that the defect held. A relaxation stops, often at its first step in the second functional, once it is predicted to gain under 4 meV more in the first or 8 meV in the second, and that gain is counted. One that runs out of steps may have up to 50 meV left. The size correction (after Kumagai and Oba) uses a static permittivity of 7.2 to 13.9 by axis.", "The remaining notes are on the crystal's structure and ground state.", "The gap in r²SCAN+rVV10 is typically 20 to 30% too narrow, by our tests."], "caution": "Some of these results are doubtful; see the notes after them.", "structure": {"cell": {"a": 4.273, "c": 21.747}, "sites": [["K", "3a", 0, 0, 0], ["La", "3b", 0, 0, 0.5], ["S", "6c", 0, 0, 0.2374]], "relaxed_in": "r²SCAN+rVV10", "starting_structure": "a measured one from the Crystallography Open Database"}, "values": {"host_band_gap_eV": 3.49, "stable_charges": [3, 1, 0, -1], "transition_levels": [{"charges": "+3/+1", "above_valence_band_eV": 0.65, "below_conduction_band_eV": 2.84}, {"charges": "+1/0", "above_valence_band_eV": 0.93, "below_conduction_band_eV": 2.56}, {"charges": "0/-1", "above_valence_band_eV": 0.99, "below_conduction_band_eV": 2.5, "kind": "hole localised at the defect"}], "formation_energy_with_fermi_level_at_valence_band_top_eV": {"+3": -0.69, "+2": 0.12, "+1": 0.6, "0": 1.52, "-1": 2.52}, "formation_energy_with_fermi_level_in_mid_gap_eV": 0.77, "growth_for_these_energies": {"favours_the_defect": "most", "chemical_potentials_from_elements_at_0_K_eV": {"Mg": -3.08, "La": -6.23}, "in_equilibrium_with": ["solid K₂S₃ from the Materials Project", "solid MgS from the Materials Project", "solid K₂MgS₂ (structure by analogy)"]}, "unpaired_electrons": {"+3": 0, "+1": 0, "0": 1, "-1": 0}, "capture_of_a_carrier": {"charge_before": 0, "captures": "electron", "zero_phonon_line_eV": 2.5, "relaxation_energy_eV": 1.03, "mean_phonon_energy_meV": 25, "huang_rhys_factor": 42.2, "classical_barrier_to_nonradiative_capture_eV": 0.52, "emission_peak_if_radiative_eV": 1.46, "emission_width_at_300_K_eV": 0.56}}, "ground_state": {"method": "r²SCAN+rVV10", "program": "our DFT code", "energy_above_hull_meV_per_atom": 0, "magnetic_order": "none"}, "notes_on_the_results": {"notes": ["Aligned by the mean electrostatic potential, HSE06's valence-band top lies 0.34 eV below r²SCAN+rVV10's, and its conduction-band bottom 0.20 eV above r²SCAN+rVV10's, whose gap is 2.95 eV with the supercell's settings. Unless it is said below, a deep level stays put while those edges move, so its depth changes by that edge's shift.", "The level (+3/+1) takes more than one electron at once (negative U), and there the charge +2 lies 0.17 eV higher. At the level (0/−1) the hole is localised on a pair of S that were 3.82 Å apart. Its energy is taken from the orbital that it empties, in the distorted cell with that orbital filled, since r²SCAN would spread it out, and moves with the valence-band top from r²SCAN to HSE06.", "At a charge of −1, it has 6 S at 2.78 to 2.83 Å, where La had 6 S at 2.91 Å. At a charge of +1, it has 6 S at 2.51 to 2.92 Å, where La had 6 S at 2.91 Å, and lies 0.5 Å off the site, and 2 S atoms have moved 0.9 Å towards the defect's site, and two S have formed a bond of 2.15 Å. At a charge of +3, it has 4 S at 2.41 to 2.49 Å, where La had 6 S at 2.91 Å (of which 2 S are now 3.45 Å away), and lies 1.1 Å off the site, and one S atom has moved 2.2 Å towards the defect's site, and two S have formed a bond of 2.10 Å. At a charge of 0 the defect has the localised hole. It is shared by two S, which close from 3.82 to 3.13 Å and hold 41% of its orbital each.", "At a charge of 0 the defect can capture an electron from the conduction-band bottom, which frees 2.50 eV. The atoms then move, by 4.5 amu^½ Å in mass-weighted distance, and give 1.03 eV to phonons, so the emission peaks at 1.46 eV. Of that relaxation, 0.24 eV is the correction for the cell's size, mostly for the ions' polarisation beyond it. The motion and its forces are only those within the cell. By the forces that set off that motion, the phonons' mean energy is 25 meV, and so the Huang–Rhys factor is 42. That makes the band 0.37 eV wide at half its height in the cold, and 0.56 eV at 300 K. The two states' parabolas cross 0.52 eV up, which is the classical barrier to capture without light. Any error in HSE06's gap passes into these energies. Stiff modes rule the phonons' mean energy, so the Huang–Rhys factor is a lower bound. In our tests in GaN, this method's emission peaks were 0.15 to 0.9 eV too low.", "Much of the conduction-band bottom lies on La, whose 4f levels r²SCAN+rVV10 misplaces, so the defect's levels are less sure than usual.", "By this method a hole also traps itself in the perfect crystal, by 0.17 eV, so no more than the rest of its depth binds it to the defect.", "With the Fermi level less than 0.23 eV above the valence-band top, or less than 0.97 eV below the conduction-band bottom, its energy is below zero, so it would form until it had pushed the Fermi level back.", "The charge 0 is stable by only 0.03 eV, which is within this method's error, so it may not be stable at all. This Mg has no valence electron left to give once the defect's charge is −1, so at +1 and +3 the further holes are on the host's atoms. Only the nearest neighbours are listed, so longer bonds may be left out. HSE06 often makes so wide a gap too narrow, by a few tenths of an eV or, in the widest, by over 2 eV, so levels may lie further from one edge or both than is given, and one just inside the true gap may be missed. The edges' error also passes into the formation energies of charged states, and of those with a shallow or localised carrier."]}, "run_times": {"this_property": ["Our DFT code, r²SCAN single point, 2 runs (4 atoms): 4 s (108 k-points) and 5 s (392 k-points) on 4 vCPUs (AMD EPYC).", "Our DFT code, r²SCAN single point with band energies, 2 runs (4 atoms, 108 k-points): 5 s (bands at 68 k-points) and 6 s (bands at 8 k-points) on 4 vCPUs (AMD EPYC).", "Our DFT code, HSE06 single point with band energies (4 atoms, 108 k-points, bands at 1 k-point): 20 s on 16 vCPUs (Intel Xeon).", "Our DFT code, r²SCAN single point with band energies (4 atoms, 196 k-points, bands at 4 k-points): 5 s on 4 vCPUs (Intel Xeon).", "Our DFT code, r²SCAN DFPT Γ-point phonons, permittivity and Born charges with their ground state (4 atoms, 108 k-points, further k-points of its own for the field's response): 33 s on 4 vCPUs (Intel Xeon).", "pydefect, finite-size charge corrections, 23 runs: 2 to 4 s each on 4 vCPUs (AMD EPYC), summing to 59 s.", "Its runs, timed or not, include those on the perfect crystal, and any on an element, but not those behind its hull of competing phases."]}}